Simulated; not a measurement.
{"formula": "ZnSeO4·H2O", "space_group": "C2/c", "property": "effective masses", "method": {"name": "r²SCAN without spin–orbit coupling or phonons, as the bare bands' conductivity masses, averaged over each edge's carriers at 300 K", "program": "The DFT code and BoltzTraP2 26.3.1", "known_error": "In our tests against HSE06 with spin–orbit coupling, r²SCAN's mean masses were 8% off for the electrons of 12 semiconductors and 13% off for the holes of nine, which were mostly too light."}, "notes": ["A carrier's mass is the harmonic mean over directions.", "The distance to the next band is the least at one k-point, among the states within 0.1 eV of the edge.", "The remaining notes are on the crystal's structure and ground state.", "The gap in r²SCAN is typically 20 to 30% too narrow, by our tests."], "values": {"electron_mass_mₑ": 0.48, "electron_masses_by_direction_mₑ": {"at 15° from a": 0.46, "along b": 0.47, "at 15° from the normal to the ab plane": 0.53}, "electron_density_of_states_mass_mₑ": 0.48, "effective_density_of_conduction_states_at_300_K_per_cm3": 8.3e+18, "conduction_bottom_at": "Γ", "distance_to_the_next_conduction_band_eV": 1.48, "hole_mass_mₑ": 2.9, "hole_masses_by_direction_mₑ": {"along b": 1.8, "at 7° from c": 2.5, "at 7° from the normal to the bc plane": 16}, "hole_density_of_states_mass_mₑ": 4.9, "effective_density_of_valence_states_at_300_K_per_cm3": 2.8e+20, "valence_top_at": "Γ", "distance_to_the_next_valence_band_eV": 0.13}, "structure": {"cell": {"a": 6.997, "b": 8.063, "c": 7.62, "beta": 116.27}, "sites": [["Zn", "4c", 0.25, 0.25, 0], ["H", "8f", 0.081, 0.0485, 0.7025], ["Se", "4e", 0, 0.4149, 0.25], ["O", "4e", 0, 0.8788, 0.25], ["O", "8f", 0.0124, 0.3002, 0.078], ["O", "8f", 0.2158, 0.467, 0.8456]], "relaxed_in": "r²SCAN", "starting_structure": "a calculated one from the Materials Project"}, "ground_state": {"method": "r²SCAN", "program": "dft", "energy_above_hull_meV_per_atom": 0, "magnetic_order": "none"}, "run_times": {"this_property": ["r²SCAN single point with band energies, 5 runs (18 atoms, 48 k-points): from 8 s (bands at 89 k-points) to 15 s (bands at 320 k-points) on 16 vCPUs (AMD EPYC), summing to 62 s.", "r²SCAN single point with band energies (18 atoms, 48 k-points, bands at 1 k-point): 9 s on 4 vCPUs (AMD EPYC).", "BoltzTraP2, band interpolation and Boltzmann transport (18 atoms, 6 bands, 574 irreducible k-points): 8 s on 4 vCPUs (AMD EPYC).", "Together these used 18 vCPU-minutes."]}}